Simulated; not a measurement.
{"formula": "BiAsO4", "space_group": "P2_1/c", "property": "point defect", "of": {"defect": "Pb on Bi's site"}, "method": {"name": "HSE06 supercell at one k-point, with the atoms held where r²SCAN left them after a search in PBEsol, and corrected for its size", "program": "VASP 6.6.1, with our DFT code for the band gap and the permittivities, and pydefect 0.10.1 for the correction"}, "notes": ["Charges from +1 to −1 were calculated, in a supercell of 72 atoms whose images lie 9.9 Å apart. There, at one mean-value k-point, away from Γ, VASP relaxed nine defect structures with PBEsol, and then, with r²SCAN, the best at each charge that the defect held. A relaxation stops, often at its first step in the second functional, once it is predicted to gain under 4 meV more in the first or 8 meV in the second, and that gain is counted. One that runs out of steps may have up to 50 meV left. The size correction (after Kumagai and Oba) uses a static permittivity of 23 to 73 by axis.", "Spin–orbit coupling is left out, and could move a level in the 6p shell of Pb by half an eV or more, though hardly one in its 6s shell.", "Only the nearest neighbours are listed, so longer bonds may be left out.", "In such a compound of Bi, HSE06's gap may be too wide as well as too narrow, and the levels' depths err with it.", "The remaining notes are on the crystal's structure and ground state.", "With spin–orbit coupling a gap in r²SCAN is usually too narrow, so it needn't be nearer the real one than the gap without."], "caution": "Some of these results are doubtful; see the notes after them.", "structure": {"cell": {"a": 6.744, "b": 7.206, "c": 8.301, "beta": 126.66}, "sites": [["Bi", "4e", 0.1971, 0.1323, 0.2824], ["As", "4e", 0.3137, 0.6636, 0.202], ["O", "4e", 0.1347, 0.6433, 0.6124], ["O", "4e", 0.1629, 0.5035, 0.2372], ["O", "4e", 0.3599, 0.6018, 0.0267], ["O", "4e", 0.3878, 0.2076, 0.1084]], "relaxed_in": "r²SCAN", "starting_structure": "a measured one from the Crystallography Open Database"}, "values": {"host_band_gap_eV": 4.82, "stable_charges": null, "transition_levels": [{"charges": "+1/-1", "above_valence_band_eV": null, "below_conduction_band_eV": null}]}, "ground_state": {"method": "r²SCAN", "program": "our DFT code", "energy_above_hull_meV_per_atom": 0, "magnetic_order": "none"}, "notes_on_the_results": {"notes": ["VASP then ran HSE06 on four of the defect's structures and on the perfect cell, with the atoms held. Those are the states that were stable in r²SCAN or might become so, and the hybrid hasn't tested any other charge. The valence-band top is the perfect cell's highest level, moved by r²SCAN's step from its k-point to the true top, and the gap of 4.8 eV is HSE06's by our DFT code. These values leave out spin–orbit coupling, which narrows the ground state's gap by 0.48 eV.", "The study in r²SCAN has these doubts. At a charge of +1, but for the move of the valence-band top to HSE06's, holes are bound hardly more deeply than in the perfect crystal, if at all, and may lie on the host. So that charge isn't counted. Whether a charge more positive than −1 is stable isn't known, since that turns on an energy that this method can't give. The hybrid ran only on its structures, so a level beside a charge of +1 isn't settled here either.", "As the Fermi level rises through the gap, the defect's charge seems to go from +1 to −1. (+1/−1) isn't settled, and came out 1.17 eV above the valence-band top and 3.65 eV below the conduction-band bottom. It takes more than one electron at once (negative U), and there the charge 0 lies 0.17 eV higher.", "Counting from the valence-band top, the study from r²SCAN's energies, in the same gap, has (+1/−1) at 1.26 eV. Not all of that study's levels are settled.", "At a charge of −1, it has 8 O at 2.50 to 2.70 Å, where Bi had 8 O at 2.32 to 2.69 Å. At a charge of +1, it has 8 O at 2.26 to 2.51 Å, where Bi had 8 O at 2.32 to 2.69 Å.", "Another form of this crystal is 1 meV per atom lower, so this one may be unstable to a distortion that this supercell can't hold.", "The remaining notes are on the crystal's structure and ground state.", "Without spin–orbit coupling, a wide gap in r²SCAN of an oxide of Bi is typically within about 10% of the measured edge of absorption."], "on_the_method": {"known_error": "Only two deep acceptors' levels were checked, which were 0.06 and 0.13 eV deeper than measured."}}, "run_times": {"this_property": ["Our DFT code, r²SCAN single point (24 atoms, 36 k-points): 14 s on 4 vCPUs (AMD EPYC).", "Our DFT code, HSE06 single point with band energies (24 atoms, 20 k-points, bands at 5 k-points): 2.2 min on 16 vCPUs (AMD EPYC).", "Our DFT code, r²SCAN single point with band energies (24 atoms, 60 k-points, bands at 4 k-points): 23 s on 4 vCPUs (AMD EPYC).", "Our DFT code, r²SCAN DFPT Γ-point phonons, permittivity and Born charges with their ground state (24 atoms, 36 k-points, further k-points of its own for the field's response): 76 s on 16 vCPUs (AMD EPYC).", "pydefect, finite-size charge corrections, 17 runs: 2 to 4 s each on 4 vCPUs, summing to 43 s.", "Its runs, timed or not, include those on the perfect crystal, and the semilocal search for the defect's structures."]}}